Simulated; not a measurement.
{"formula": "Mg5TiIn2", "space_group": "Amm2", "property": "altermagnetism and spin splitting", "method": {"name": "r²SCAN", "program": "dft", "known_error": "Its classing of a given order agreed with a second analysis for all 137 antiferromagnets in our tests, so it is as sure as the calculated order and structure."}, "notes": ["The remaining notes are on the crystal's structure and ground state.", "r²SCAN can give a metal moments that are too large, or that the real one lacks, and can choose the wrong order."], "caution": "The crystal's structure or ground state is in some doubt; see the notes after the results.", "values": {"is_altermagnet": false, "largest_spin_moment_within_a_sphere_μB": 1.51}, "structure": {"cell": {"a": 4.945, "b": 6.212, "c": 11.045}, "sites": [["Mg", "2a", 0, 0, 0], ["Mg", "4d", 0, 0.2451, 0.2525], ["Mg", "4e", 0.5, 0.2481, 0.0903], ["Ti", "2b", 0.5, 0, 0.3416], ["In", "2a", 0, 0, 0.4992], ["In", "2b", 0.5, 0, 0.8374]], "relaxed_in": "r²SCAN", "starting_structure": "a calculated one from the Open Quantum Materials Database"}, "ground_state": {"method": "r²SCAN", "program": "dft", "energy_above_hull_meV_per_atom": 38, "magnetic_order": "antiferromagnetic"}, "notes_on_the_results": {"notes": ["In the calculated order, spins are opposed in all of the Ti–Ti pairs at 4.94 Å and in all at 6.21 Å. The real crystal's pattern can be another.", "It isn't an altermagnet, since a translation takes one spin's atoms to the other's, which makes the two spins' bands the same at every k-point. None of the orders that were searched is one.", "The remaining notes are on the crystal's structure and ground state.", "In its magnetic order, a distortion strains the crystal by up to 0.8% and shifts atoms by up to 0.03 Å, which is averaged out in the structure that is given."]}}